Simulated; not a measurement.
{"formula": "SrAgSeF", "space_group": "P4/nmm", "property": "orbital make-up of the electronic states", "method": {"name": "r²SCAN, with Löwdin's projections of the states", "program": "our DFT code", "known_error": "In our tests on 61 crystals, our DFT code and VASP agreed within 0.05 eV on a centre and 1 point on a share nine times in ten, but another choice of orbitals often changes a share by 10 to 60% of itself, and typically moves a centre by 0.1 eV, or by 0.3 for an early metal's d and 0.7 for a metal's p."}, "notes": ["Our DFT code projects the states on free atoms' orbitals, made orthogonal by Löwdin's method, and our own script averages over energy, so counts and shares are approximate.", "A shell's centre is the mean energy of the middle 80% of its filled states, over all its element's atoms, and its marks are the means around their 10% and 90% points. Its count includes its share of the bonds, so a formally empty shell has one too.", "What a shell has below the lowest energy that is counted, as in the 2s bands of N, O and F, is left out, so its count can be short.", "Energies are from the valence-band top, and states are counted down to −12 eV. A shell may have gaps between its marks, so its centre is a mean and needn't be a level. Weight in a distant band can pull a mark far out, and the centre too.", "The shares of the highest filled and the lowest empty state are means over any states that are degenerate with them. Those within 0.3 eV can differ, since a flatter band nearby can outweigh that state.", "The empty d shell of Sr is projected on for the shares, and not for the counts.", "The d shell of Sr is wide enough to take in part of the neighbours' states, so its weight in the filled states can be too high.", "These states are calculated without spin–orbit coupling, which would split Se 4p.", "The remaining notes are on the crystal's structure and ground state.", "r²SCAN puts Cu's and Ag's filled d levels too high, so such a compound's gap is typically 0.6 to 1.1 eV too narrow, and can close."], "caution": "Some of these results are doubtful; see the notes after them.", "structure": {"origin_choice": 2, "cell": {"a": 4.159, "c": 9.329}, "sites": [["Ag", "2a", 0.75, 0.25, 0], ["Sr", "2c", 0.25, 0.25, 0.3523], ["Se", "2c", 0.25, 0.25, 0.8025], ["F", "2b", 0.75, 0.25, 0.5]], "relaxed_in": "r²SCAN", "starting_structure": "a calculated one, made by putting other elements into a structure from the Materials Project or the Crystallography Open Database and relaxing it with the learned potential PET-OMat"}, "values": {"filled_shells": {"Ag 4d": {"electrons_per_atom": 9.9, "centre_eV": -3.6, "lower_mark_eV": -4.6, "upper_mark_eV": -1.8}, "Se 4p": {"electrons_per_atom": 5.1, "centre_eV": -2.19, "lower_mark_eV": -4.5, "upper_mark_eV": -0.5}, "F 2p": {"electrons_per_atom": 5.8, "centre_eV": -5.28, "lower_mark_eV": -5.8, "upper_mark_eV": -4.7}}, "shares_within_0.3_eV_of_the_valence_band_top_percent": {"Se 4p": 73, "Ag 4d": 19, "Sr 4d": 5, "F 2p": 1, "the rest": 2}, "shares_within_0.3_eV_of_the_conduction_band_bottom_percent": {"Se 4p": 24, "Sr 4d": 2, "F 2p": 1, "the rest": 72}, "shares_of_the_highest_filled_state_percent": {"Se 4p": 76, "Ag 4d": 19, "Sr 4d": 4, "F 2p": 1, "the rest": 1}, "shares_of_the_lowest_empty_state_percent": {"Se 4p": 20, "Sr 4d": 1, "the rest": 79}}, "ground_state": {"method": "r²SCAN", "program": "our DFT code", "energy_above_hull_meV_per_atom": 0, "magnetic_order": "none"}, "notes_on_the_results": {"notes": ["The rest of the states lies in shells that aren't named, such as most elements' outer s, or in no orbital, as between the atoms. At the conduction-band bottom it is so large that the named shells are a poor description. Most metals' empty p shells aren't projected on, so their neighbours' counts and shares take in part of that weight."]}, "run_times": {"this_property": ["Our DFT code, r²SCAN single point with density of states, 2 runs (8 atoms, 108 k-points, 1,014-point k-mesh for the density of states): 8 s each on 16 vCPUs (AMD EPYC).", "Of these, the runs added for the analysis of the shells (methods run: r²SCAN) used 2.1 vCPU-minutes.", "Of these, the runs added for the analysis of the band edges (methods run: r²SCAN) used 2.1 vCPU-minutes.", "A calculation may also rest on runs that weren't added for it."]}}